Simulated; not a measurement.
{"formula": "CuScSnTe2Se", "space_group": "Cmcm", "property": "band gap under pressure", "method": {"name": "r²SCAN, from cells of slightly less and more volume with the shape and atoms relaxed, at 0 K", "program": "dft", "known_error": "In our tests of r²SCAN on nine mostly stiff crystals without moments, the gap's dE/d ln V was on average 1.0 eV from the measured one and its dE/dP 7 meV per GPa, though a soft crystal's error per GPa can be many times that."}, "notes": ["The slopes leave out spin–orbit coupling, which can change them.", "The remaining notes are on the crystal's structure and ground state.", "r²SCAN puts Cu's and Ag's filled d levels too high, so such a compound's gap is typically 0.6 to 1.1 eV too narrow, and can close.", "With spin–orbit coupling a gap in r²SCAN is usually too narrow, so it needn't be nearer the real one than the gap without."], "caution": "Some of these results are doubtful; see the notes after them.", "values": {"gap_slope_with_pressure_meV_per_GPa": -23.6, "gap_slope_with_log_volume_eV": 1.25, "least_direct_gap_slope_with_log_volume_eV": 0.85, "hydrostatic_bulk_modulus_GPa": 53.0}, "structure": {"cell": {"a": 4.125, "b": 14.147, "c": 10.214}, "sites": [["Cu", "4c", 0, 0.4777, 0.25], ["Sc", "4a", 0, 0, 0], ["Sn", "4c", 0, 0.7357, 0.25], ["Te", "8f", 0, 0.3573, 0.0584], ["Se", "4c", 0, 0.0728, 0.25]], "relaxed_in": "r²SCAN", "starting_structure": "a calculated one from the Open Quantum Materials Database"}, "ground_state": {"method": "r²SCAN", "program": "dft", "energy_above_hull_meV_per_atom": 103, "band_gap_eV": 0.91, "band_gap_with_spin_orbit_eV": 0.73, "magnetic_order": "none"}, "notes_on_the_results": {"notes": ["With 2% less and more volume (steps of 0.02 in ln V), and the shape and atoms relaxed, the pressure changes by +1.13 and −0.99 GPa, which is a bulk modulus of 53.0 GPa. Each 1% of volume changes a by 0.35%, b by 0.30% and c by 0.35%.", "The r²SCAN gap changes by −23 meV when squeezed and by +27 meV when stretched, so dE/d ln V is 1.25 eV and dE/dP is −23.6 meV per GPa.", "The least direct gap changes by −19 meV when squeezed and by +15 meV when stretched, so its dE/d ln V is 0.85 eV and its dE/dP is −16.0 meV per GPa.", "A small strain leads to a lower energy, so the structure may be unstable, and these results are for it with its symmetry kept.", "A slope of under 1 eV in the volume is within the method's error, so even its sign is unsure."]}, "run_times": {"this_property": ["r²SCAN relaxation in a fixed cell, 6 runs (12 atoms, 144 k-points): from 12 s (3 steps) to 25 s (5 steps) on 16 vCPUs, summing to 1.8 min.", "r²SCAN single point with band energies, 3 runs (12 atoms, 96 k-points, bands at 54 k-points): 6 to 13 s each on 16 vCPUs, summing to 31 s.", "Together these used 37 vCPU-minutes."]}}